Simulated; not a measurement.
{"formula": "NaMgH3", "space_group": "Pnma", "property": "Seebeck coefficient against doping and temperature", "of": {"carriers": "holes"}, "method": {"name": "Boltzmann equation at a constant relaxation time, on HSE06's bands with spin–orbit coupling, as our own script fitted them to its levels and r²SCAN's", "program": "The DFT code and BoltzTraP2 26.3.1", "known_error": "In our only tests with gaps over 1 eV in r²SCAN, on three oxides and TiCoSb, whose gaps reach 2.2 eV, it fell short of all 14 measured coefficients, typically by a third."}, "notes": ["BoltzTraP2 interpolated the bands from 146 k-points that symmetry leaves distinct, and misses further points near the edges by about 1 meV.", "Each mass is that of one parabolic band with as many holes and the same conductivity or Seebeck coefficient.", "The values without an axis are for grains of all orientations side by side.", "While one sign of carrier conducts, the coefficient depends on how the relaxation time changes with energy, and not on its length. The second set of values has scattering in proportion to the density of states, which in doped crystals missed measurements by more, nearly always falling short, and sometimes had the wrong sign.", "Doping only moves the Fermi level in the static crystal's bands, which is crude at 10²¹ per cm³. Phonon drag and polarons are left out, and whether the crystal can be so doped or so heated isn't calculated.", "The remaining notes are on the crystal's structure and ground state.", "The gap in r²SCAN is typically 20 to 30% too narrow, by our tests."], "values": {"net_doping_per_cm3": [1e+18, 1e+19, 1e+20, 1e+21], "seebeck_coefficient_microvolt_per_K": {"300 K": [523, 327, 147, 80], "600 K": [640, 443, 257, 134], "900 K": [724, 526, 334, 172]}, "seebeck_coefficient_with_scattering_by_density_of_states_microvolt_per_K": {"300 K": [474, 279, 108, -5], "600 K": [560, 362, 172, 35], "900 K": [619, 421, 228, 73]}, "seebeck_coefficient_by_axis_microvolt_per_K": {"a": {"300 K": [525, 328, 148, 75], "600 K": [638, 441, 254, 128], "900 K": [718, 520, 327, 164]}, "b": {"300 K": [518, 322, 142, 96], "600 K": [648, 452, 268, 158], "900 K": [749, 551, 360, 199]}, "c": {"300 K": [524, 328, 148, 73], "600 K": [637, 440, 252, 123], "900 K": [714, 516, 323, 159]}}, "conductivity_over_relaxation_time_1e18_per_ohm_m_s": {"300 K": [0.023, 0.23, 2.3, 22], "600 K": [0.023, 0.23, 2.3, 21], "900 K": [0.022, 0.22, 2.2, 20]}, "conductivity_over_relaxation_time_by_axis_1e18_per_ohm_m_s": {"a": {"300 K": [0.027, 0.27, 2.8, 25], "600 K": [0.027, 0.27, 2.7, 24], "900 K": [0.025, 0.25, 2.5, 23]}, "b": {"300 K": [0.016, 0.16, 1.6, 16], "600 K": [0.016, 0.16, 1.6, 17], "900 K": [0.016, 0.16, 1.6, 17]}, "c": {"300 K": [0.026, 0.27, 2.7, 25], "600 K": [0.026, 0.26, 2.6, 23], "900 K": [0.024, 0.24, 2.4, 21]}}, "fermi_level_below_the_valence_band_top_eV": {"300 K": [-0.09, -0.03, 0.05, 0.23], "600 K": [-0.24, -0.12, 0.01, 0.21], "900 K": [-0.43, -0.25, -0.06, 0.17]}, "conductivity_mass_in_electron_masses": {"300 K": [1.2, 1.2, 1.2, 1.3], "600 K": [1.2, 1.2, 1.2, 1.3], "900 K": [1.3, 1.3, 1.3, 1.4]}, "seebeck_mass_in_electron_masses": {"300 K": [1.3, 1.3, 1.3, 2.8], "600 K": [1.6, 1.6, 1.7, 2.6], "900 K": [2.0, 2.0, 2.1, 2.5]}, "highest_power_factor_over_relaxation_time_1e10_W_per_m_K2_s": {"300 K": 14, "600 K": 38, "900 K": 60}, "doping_at_that_power_factor_per_cm3": {"300 K": 1e+21, "600 K": 1e+21, "900 K": 1e+21}, "seebeck_coefficient_at_that_power_factor_microvolt_per_K": {"300 K": 80, "600 K": 134, "900 K": 172}, "with_a_coefficient_of_at_least_100_microvolt_per_K": {"highest_power_factor_over_relaxation_time_1e10_W_per_m_K2_s": {"300 K": 5.3}, "doping_at_that_power_factor_per_cm3": {"300 K": 2e+20}, "seebeck_coefficient_at_that_power_factor_microvolt_per_K": {"300 K": 100}}, "gap_of_these_bands_eV": 4.53}, "structure": {"cell": {"a": 5.414, "b": 7.604, "c": 5.333}, "sites": [["Na", "4c", 0.0317, 0.25, 0.494], ["Mg", "4a", 0, 0, 0], ["H", "4c", -0.0245, 0.25, 0.92], ["H", "8d", 0.2074, 0.5418, 0.7062]], "relaxed_in": "r²SCAN", "starting_structure": "a measured one, of the deuterated compound, from the Crystallography Open Database"}, "ground_state": {"method": "r²SCAN", "program": "dft", "energy_above_hull_meV_per_atom": 0, "magnetic_order": "none"}, "notes_on_the_results": {"notes": ["The bands are r²SCAN's, corrected by a fit to HSE06's own levels at 44 k-points. Near the edges the fit misses a point that is left out of it by about 3 meV, on average.", "The bands have a gap of 4.53 eV, against a gap of 4.14 eV in r²SCAN with spin–orbit coupling.", "Within 0.3 eV of their top, the valence bands have maxima at Γ (one valley), at the zone-boundary point k = (0.5, 0, 0.5) (one valley, 0.20 eV lower) and at the zone-boundary point k = (0.5, 0, 0.5) (one valley, 0.22 eV lower). Here k is in the reciprocal axes of the conventional cell. Valleys with a barrier of under 15 meV between them count as one.", "The highest power factor is sought among the dopings of 10¹⁷ to 10²¹ per cm³ that give the coefficient the carriers' own sign, and leave the Fermi level within 0.5 eV of the gap. At 300, 600 and 900 K it is still rising at one of those limits. At 300 K its coefficient is under 100 μV/K in size, so the carriers' own conduction of heat would leave a poor thermoelectric."]}, "run_times": {"this_property": ["r²SCAN+SOC single point with band energies, 4 runs (20 atoms, 36 k-points): from 7 s (bands at 10 k-points) to 34 s (bands at 104 k-points) on 16 vCPUs (Intel Xeon), summing to 67 s.", "Gaussian-process model of a hybrid's correction to the bands, 3 runs: 1 to 2 s each on 4 vCPUs (AMD EPYC), summing to 4 s.", "HSE06+SOC single point with band energies, 2 runs (20 atoms, 24 k-points, light settings): 1.7 min (bands at 15 k-points) and 3.2 min (bands at 19 k-points) on 16 vCPUs (Intel Xeon).", "BoltzTraP2, band interpolation and Boltzmann transport (20 atoms, 8 bands, 146 irreducible k-points): 5 s on 4 vCPUs (AMD EPYC).", "BoltzTraP2, band interpolation and search for valleys (20 atoms, 8 bands, 146 irreducible k-points): 3 s on 4 vCPUs (AMD EPYC).", "Together these used 97 vCPU-minutes."]}}